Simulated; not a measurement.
{"formula": "Sc4PdPt3", "space_group": "P4/mmm", "property": "electric field gradients and quadrupole couplings", "method": {"name": "r²SCAN", "program": "dft", "known_error": "In our tests on 74 crystals, 83 quadrupole couplings of various elements lay typically 10% from the measured ones, and within 25% four times in five, though small ones can be far off."}, "notes": ["Spin–orbit coupling is left out, which can move the gradients at and beside Pt. In our tests it moved some heavy elements' by next to nothing, and Bi's in Bi₂Se₃ by over half."], "caution": "Some of these results are doubtful; see the notes after them.", "structure": {"cell": {"a": 4.638, "c": 6.594}, "sites": [["Sc", "4i", 0, 0.5, 0.2512], ["Pd", "1a", 0, 0, 0], ["Pt", "1b", 0, 0, 0.5], ["Pt", "1c", 0.5, 0.5, 0], ["Pt", "1d", 0.5, 0.5, 0.5]], "relaxed_in": "r²SCAN", "starting_structure": "a calculated one from the Alexandria database"}, "values": {"sites": null}, "ground_state": {"method": "r²SCAN", "program": "dft", "energy_above_hull_meV_per_atom": 7, "magnetic_order": "none"}, "notes_on_the_results": {"notes": ["The gradients are for atoms at rest. Vzz is the tensor's principal value of largest size, in 10²¹ V/m², and η its asymmetry. A site's number counts its element's sites in the structure's order. None is given as a value, since a gradient at Pt didn't settle.", "At Pt1, Vzz = −2.16 along c and η = 0. A coarser mesh of k-points changes it by 7%.", "At Pt2, Vzz = +2.55 along c and η = 0. A coarser mesh of k-points changes it by 19%.", "The gradient at Pt3 didn't settle, since its Vzz of about +0.57 changes by 0.57 on a coarser mesh of k-points.", "By Löwdin's projections, Pt1's d orbitals hold 9.04 electrons, and dxy + dx²−y² − (dxz + dyz)/2 − dz² is +0.01, with z along the axis of Vzz; Pt2's d orbitals hold 9.03 electrons, and dxy + dx²−y² − (dxz + dyz)/2 − dz² is −0.02, with z along the axis of Vzz. These counts move charge from anions to cations, so they compare only between sites with like neighbours, and to about 0.03 electron. A positive imbalance makes Vzz more positive, but uneven p orbitals, which aren't counted, often outweigh it.", "Vzz at other sites: Sc +0.44, Pd +0.10.", "At another element's site that isn't called unsure, a coarser mesh of k-points may change the gradient by up to a quarter, or by 0.04 × 10²¹ V/m² where it is small."]}, "run_times": {"this_property": ["r²SCAN single point with electric field gradients (8 atoms, 2,704 k-points, 800 eV cutoff): 33 s on 16 vCPUs (AMD EPYC).", "r²SCAN single point with electric field gradients (8 atoms, 1,372 k-points, 800 eV cutoff): 54 s on 4 vCPUs (AMD EPYC).", "r²SCAN single point (8 atoms, 640 k-points): 21 s on 4 vCPUs (AMD EPYC).", "Together these used 14 vCPU-minutes."]}}